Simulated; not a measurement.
{"formula": "BiAlO3", "space_group": "Pmc2_1", "property": "infrared spectrum", "method": {"name": "r²SCAN, from the harmonic vibrations at Γ and the Born charges", "program": "dft", "known_error": "In our tests of r²SCAN on 200 measured infrared and Raman lines of 41 crystals, half of the frequencies were within 1.6% and nine in ten within 7%, soft ones worst, but no intensity was compared with a measurement."}, "notes": ["By symmetry, the optical modes are 5A2, seen in Raman spectra alone; and 9A1 + 4B1 + 9B2, seen in both Raman and infrared spectra.", "Only a few kinds of bond are examined in naming a mode's motion, so it may also stretch others.", "The lines are at their harmonic, transverse frequencies. Stability away from Γ wasn't calculated. Intensities are areas, averaged over directions and for a mole of the formula as it's written. A relative one has the largest as 100, and is null where symmetry forbids the line. Brackets give the direction of the field that is absorbed. Only the main shares of the kinetic energy are given.", "r²SCAN can greatly overstate the polar distortion of a salt of Pb or Bi, and the frequencies and the static permittivity may then be well off.", "The values leave out spin–orbit coupling.", "The remaining notes are on the crystal's structure and ground state.", "With spin–orbit coupling a gap in r²SCAN is usually too narrow, so it needn't be nearer the real one than the gap without."], "caution": "Some of these results are doubtful; see the notes after them.", "structure": {"cell": {"a": 3.637, "b": 5.593, "c": 5.75}, "sites": [["Bi", "2a", 0, 0.1952, 0], ["Al", "2b", 0.5, 0.2953, 0.4372], ["O", "2a", 0, 0.2381, 0.3819], ["O", "2b", 0.5, 0.0222, 0.6247], ["O", "2b", 0.5, 0.4635, 0.144]], "relaxed_in": "r²SCAN", "starting_structure": "a calculated one from the Alexandria database"}, "values": {"infrared_active_lines": 22, "strongest_line_cm-1": 412, "its_intensity_km_per_mol": 839, "total_intensity_km_per_mol": 4909, "highest_polar_longitudinal_frequency_cm-1": 790, "lines": [{"frequency_cm-1": 51, "symmetry": "A2", "relative_intensity": null, "raman_active": true, "kinetic_energy": "Bi 100%"}, {"frequency_cm-1": 62, "symmetry": "A1 (∥ c)", "relative_intensity": 0, "raman_active": true, "kinetic_energy": "Bi 89%"}, {"frequency_cm-1": 86, "symmetry": "B1 (∥ a)", "relative_intensity": 89, "raman_active": true, "kinetic_energy": "O 56%, Bi 26%, Al 18%"}, {"frequency_cm-1": 124, "symmetry": "B2 (∥ b)", "relative_intensity": 2, "raman_active": true, "kinetic_energy": "Bi 93%"}, {"frequency_cm-1": 164, "symmetry": "A1 (∥ c)", "relative_intensity": 5, "raman_active": true, "kinetic_energy": "O 90%"}, {"frequency_cm-1": 192, "symmetry": "B2 (∥ b)", "relative_intensity": 50, "raman_active": true, "kinetic_energy": "O 56%, Bi 26%, Al 19%"}, {"frequency_cm-1": 224, "symmetry": "A1 (∥ c)", "relative_intensity": 31, "raman_active": true, "kinetic_energy": "O 64%, Al 20%, Bi 16%"}, {"frequency_cm-1": 295, "symmetry": "A1 (∥ c)", "relative_intensity": 3, "raman_active": true, "kinetic_energy": "Al 48%, O 44%"}, {"frequency_cm-1": 303, "symmetry": "A2", "relative_intensity": null, "raman_active": true, "kinetic_energy": "O 51%, Al 49%"}, {"frequency_cm-1": 308, "symmetry": "B2 (∥ b)", "relative_intensity": 4, "raman_active": true, "kinetic_energy": "O 99%"}, {"frequency_cm-1": 337, "symmetry": "A2", "relative_intensity": null, "raman_active": true, "kinetic_energy": "O 78%, Al 21%"}, {"frequency_cm-1": 359, "symmetry": "B2 (∥ b)", "relative_intensity": 0, "raman_active": true, "kinetic_energy": "Al 54%, O 42%"}, {"frequency_cm-1": 385, "symmetry": "A1 (∥ c)", "relative_intensity": 40, "raman_active": true, "kinetic_energy": "O 76%, Al 24%"}, {"frequency_cm-1": 391, "symmetry": "B1 (∥ a)", "relative_intensity": 26, "raman_active": true, "kinetic_energy": "O 74%, Al 26%"}, {"frequency_cm-1": 401, "symmetry": "A1 (∥ c)", "relative_intensity": 3, "raman_active": true, "kinetic_energy": "O 92%"}, {"frequency_cm-1": 409, "symmetry": "B1 (∥ a)", "relative_intensity": 92, "raman_active": true, "kinetic_energy": "O 68%, Al 32%"}, {"frequency_cm-1": 412, "symmetry": "B2 (∥ b)", "relative_intensity": 100, "raman_active": true, "kinetic_energy": "Al 60%, O 39%"}, {"frequency_cm-1": 417, "symmetry": "A2", "relative_intensity": null, "raman_active": true, "kinetic_energy": "O 87%"}, {"frequency_cm-1": 461, "symmetry": "A1 (∥ c)", "relative_intensity": 65, "raman_active": true, "kinetic_energy": "O 63%, Al 34%"}, {"frequency_cm-1": 496, "symmetry": "B2 (∥ b)", "relative_intensity": 0, "raman_active": true, "kinetic_energy": "O 96%"}, {"frequency_cm-1": 534, "symmetry": "B2 (∥ b)", "relative_intensity": 0, "raman_active": true, "kinetic_energy": "O 74%, Al 26%"}, {"frequency_cm-1": 586, "symmetry": "A1 (∥ c)", "relative_intensity": 5, "raman_active": true, "kinetic_energy": "O 60%, Al 39%", "motion": "stretches Al–O"}, {"frequency_cm-1": 589, "symmetry": "B2 (∥ b)", "relative_intensity": 15, "raman_active": true, "kinetic_energy": "O 86%", "motion": "stretches Al–O"}, {"frequency_cm-1": 681, "symmetry": "A2", "relative_intensity": null, "raman_active": true, "kinetic_energy": "O 83%, Al 17%", "motion": "stretches Al–O"}, {"frequency_cm-1": 684, "symmetry": "A1 (∥ c)", "relative_intensity": 15, "raman_active": true, "kinetic_energy": "O 86%", "motion": "stretches Al–O"}, {"frequency_cm-1": 689, "symmetry": "B1 (∥ a)", "relative_intensity": 24, "raman_active": true, "kinetic_energy": "O 85%, Al 15%", "motion": "stretches Al–O"}, {"frequency_cm-1": 754, "symmetry": "B2 (∥ b)", "relative_intensity": 16, "raman_active": true, "kinetic_energy": "O 87%", "motion": "stretches Al–O"}]}, "ground_state": {"method": "r²SCAN", "program": "dft", "energy_above_hull_meV_per_atom": 59, "magnetic_order": "none"}, "notes_on_the_results": {"notes": ["The second strongest line, at 409 cm⁻¹, is 92% as strong as the strongest, so a small error could make them change places.", "The Born charges, as means over directions and each element's atoms, are 4.56 for Bi, 3.03 for Al and −2.53 for O. A line's dipole needn't follow from the mean Born charges, since their principal values run from 3.51 to 5.65 for Bi and from −3.45 to −2.09 for O.", "The remaining notes are on the crystal's structure and ground state.", "Another structure of this formula, one built by analogy with a form of BiGaO₃, in space group Pcca, lies 13 meV per atom below the crystal.", "Another structure of this formula, a measured one (COD 4002369) in space group R3c, lies 6 meV per atom below the crystal.", "Without spin–orbit coupling, a wide gap in r²SCAN of an oxide of Bi is typically within about 10% of the measured edge of absorption."]}, "run_times": {"this_property": ["r²SCAN DFPT Γ-point phonons, permittivity and Born charges with their ground state (10 atoms, 72 k-points, further k-points of its own for the field's response): 12 s on 16 vCPUs (AMD EPYC).", "r²SCAN DFPT Γ-point phonons with their ground state (10 atoms, 300 k-points): 23 s on 16 vCPUs (AMD EPYC).", "Together these used 9.3 vCPU-minutes."]}}